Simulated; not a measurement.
{"formula": "Sr2ZnO3", "space_group": "Immm", "property": "orbital make-up of the electronic states", "method": {"name": "r²SCAN, with Löwdin's projections of the states", "program": "our DFT code", "known_error": "In our tests on 61 crystals, our DFT code and VASP agreed within 0.05 eV on a centre and 1 point on a share nine times in ten, but another choice of orbitals often changes a share by 10 to 60% of itself, and typically moves a centre by 0.1 eV, or by 0.3 for an early metal's d and 0.7 for a metal's p."}, "notes": ["Our DFT code projects the states on free atoms' orbitals, made orthogonal by Löwdin's method, and our own script averages over energy, so counts and shares are approximate.", "A shell's centre is the mean energy of the middle 80% of its filled states, over all its element's atoms, and its marks are the means around their 10% and 90% points. Its count includes its share of the bonds, so a formally empty shell has one too.", "What a shell has below the lowest energy that is counted, as in the 2s bands of N, O and F, is left out, so its count can be short.", "In our tests against measurement (in arXiv:1505.05245 and arXiv:2007.11150), r²SCAN put the d states of Zn and Cd 1.6 to 3.2 eV too high.", "Energies are from the valence-band top, and states are counted down to −12 eV, or −17 for Zn 3d. A shell may have gaps between its marks, so its centre is a mean and needn't be a level. Weight in a distant band can pull a mark far out, and the centre too.", "The shares of the highest filled and the lowest empty state are means over any states that are degenerate with them. Those within 0.3 eV can differ, since a flatter band nearby can outweigh that state.", "The rest of the states lies in shells that aren't named, such as most elements' outer s, or in no orbital, as between the atoms. At the lowest empty state it is so large that the named shells are a poor description. Most metals' empty p shells aren't projected on, so their neighbours' counts and shares take in part of that weight.", "The empty d shell of Sr is projected on for the shares, and not for the counts.", "The d shell of Sr is wide enough to take in part of the neighbours' states, so its weight in the filled states can be too high.", "The remaining notes are on the crystal's structure and ground state.", "The gap of an oxide of Zn, Cd, In or tetravalent Sn in r²SCAN is often half the real one."], "caution": "The crystal's structure or ground state is in some doubt; see the notes after the results.", "structure": {"cell": {"a": 3.478, "b": 3.977, "c": 12.941}, "sites": [["Sr", "4i", 0, 0, 0.3501], ["Zn", "2a", 0, 0, 0], ["O", "2d", 0.5, 0, 0.5], ["O", "4i", 0, 0, 0.1571]], "relaxed_in": "r²SCAN", "starting_structure": "a calculated one from the Open Quantum Materials Database"}, "values": {"filled_shells": {"Zn 3d": {"electrons_per_atom": 9.9, "centre_eV": -5.99, "lower_mark_eV": -6.4, "upper_mark_eV": -4.5}, "O 2p": {"electrons_per_atom": 5.4, "centre_eV": -2.16, "lower_mark_eV": -4.5, "upper_mark_eV": -1.0}}, "shares_within_0.3_eV_of_the_valence_band_top_percent": {"O 2p": 76, "Zn 3d": 17, "Sr 4d": 3, "the rest": 4}, "shares_within_0.3_eV_of_the_conduction_band_bottom_percent": {"Sr 4d": 56, "O 2p": 11, "Zn 3d": 1, "the rest": 31}, "shares_of_the_highest_filled_state_percent": {"O 2p": 78, "Zn 3d": 17, "Sr 4d": 2, "the rest": 3}, "shares_of_the_lowest_empty_state_percent": {"Sr 4d": 18, "O 2p": 13, "Zn 3d": 4, "the rest": 65}}, "ground_state": {"method": "r²SCAN", "program": "our DFT code", "energy_above_hull_meV_per_atom": 90, "magnetic_order": "none"}, "notes_on_the_results": {"notes": ["The remaining notes are on the crystal's structure and ground state.", "Another structure of this formula, one built by analogy with a form of Sr₂ZnS₃, in space group Pnma, lies 85 meV per atom below the crystal."]}, "run_times": {"this_property": ["Our DFT code, r²SCAN single point with density of states, 2 runs (6 atoms, 8×8×8 k-mesh, 17×17×17 k-mesh for the density of states): 14 s each on 16 vCPUs (AMD EPYC).", "Of these, the runs added for the analysis of the shells (methods run: r²SCAN) used 3.7 vCPU-minutes.", "Of these, the runs added for the analysis of the band edges (methods run: r²SCAN) used 3.7 vCPU-minutes.", "A calculation may also rest on runs that weren't added for it."]}}